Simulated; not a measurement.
{"formula": "AcGeIrO6", "space_group": "P-31c", "property": "band gap", "method": {"name": "HSE06, without phonons or spin–orbit coupling", "program": "dft", "known_error": "In our one test on a magnet of a 4d or 5d metal HSE06's gap was about 2 eV wider than the measured one, and in 44 magnetic insulators of 3d metals it missed by 0.7 eV on average."}, "notes": ["HSE06's band edges were sought on its k-mesh, at points where the ground state's bands lie at or near their edges, and where its own levels pointed to a narrower gap. So a place that symmetry doesn't fix is usually taken from those bands, and is only rough.", "HSE06 with spin–orbit coupling isn't set up here for magnets.", "Spin–orbit coupling, which is left out, may change this gap.", "An atomic sphere holds only a third to three quarters of a 4d or 5d ion's spin.", "Coordinates of k are in the reciprocal axes of the conventional cell.", "The remaining notes are on the crystal's structure and ground state.", "The ground state's two gaps alone don't show whether spin–orbit coupling has inverted the bands.", "The magnetic orders were compared without spin–orbit coupling, which is strong on Ir, and can change which is lowest.", "r²SCAN can choose the wrong magnetic order, or give one to a crystal that really has none."], "caution": "Some of these results are doubtful; see the notes after them.", "structure": {"cell": {"a": 5.138, "c": 10.731}, "sites": [["Ac", "2b", 0, 0, 0], ["Ge", "2c", "1/3", "2/3", 0.25], ["Ir", "2d", "2/3", "1/3", 0.25], ["O", "12i", 0.0091, 0.386, 0.1497]], "relaxed_in": "r²SCAN", "starting_structure": "a calculated one from the Alexandria database"}, "values": {"band_gap_eV": 1.6, "gap_type": "indirect", "valence_top_at": "near k = (0.66, −0.33, 0.25)", "conduction_bottom_at": "L", "least_direct_gap_eV": 1.72, "least_direct_gap_at": "L", "band_gap_with_spin_orbit_eV": null, "sizes_of_the_largest_moments_within_atomic_spheres_μB": {"Ir": 0.91, "O": 0.1}}, "ground_state": {"method": "r²SCAN", "program": "dft", "energy_above_hull_meV_per_atom": 15, "band_gap_eV": 0.42, "band_gap_with_spin_orbit_eV": 0.15, "magnetic_order": "antiferromagnetic"}, "notes_on_the_results": {"notes": ["HSE06 can hold up moments and open a false gap in a compound of a 4d or 5d metal that is really a metal, as many ruthenates and molybdates are.", "The remaining notes are on the crystal's structure and ground state.", "By the formula's charges, its Ir has four 5d electrons, and in an octahedron spin–orbit coupling usually leaves such an ion with no moment (J = 0). So the real crystal may well have no moments on Ir, and no order of them. In our tests K₂OsBr₆ and Ba₂YIrO₆ kept their moments even with the coupling, though both are really non-magnetic (Warzanowski et al., doi:10.1103/PhysRevB.108.125120, 2023; and Hammerath et al., arXiv:1707.06027, 2017)."]}, "run_times": {"this_property": ["HSE06 single point with band energies (18 atoms, 32 k-points, bands at 2 k-points, spin-polarised): 2.5 min on 32 vCPUs (Intel Xeon)."]}}